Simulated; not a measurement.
{"formula": "PrNiSi2", "space_group": "Cmcm", "property": "relaxed structure and formation energy", "method": {"name": "r²SCAN", "program": "our DFT code", "known_error": "On compounds of trivalent lanthanides with 4f in the core in our tests, it missed measured volumes by 1.5% and five formation enthalpies by 0.1 eV per atom on average. Its competing phases and elements may have used one too. Put on one zero, their energies agreed within 0.13 meV per atom in nine of ten, but about one magnetic run in fifty ended in another state."}, "notes": ["A learned potential took the relaxation's first steps, and DFT finished it. No distortion of lower symmetry was looked for, except any that an order of spins or orbitals brings, so the crystal may be unstable against one.", "The hull is built from a list of measured and predicted phases of these elements, in the same method. Most of those were relaxed by a learned potential and then loosely by DFT, which in a few left the potential's cell as it was.", "The states at the Fermi level are averaged over about 0.1 eV.", "A label such as Si1 counts that element's sites, in the structure's order.", "The formation energy is relative to double hcp Pr, ferromagnetic fcc Ni and diamond Si.", "Our list of phases has no other structure of this formula, so none was compared.", "Pr is calculated as trivalent, with its 4f electrons held in the core, so their moment and levels are left out. Its PAW file is pslibrary's, regenerated with an added f projector that was set by agreement with VASP.", "Holding 4f in the core leaves false steps in formation energy from one lanthanide to the next. The energy above the hull mostly cancels these steps. A frozen 4f shell overstates the lanthanides' contraction. In our r²SCAN tests against measured cells, insulators' volumes were typically 2% too large with Pr or Nd and 1 to 2% too small with Dy to Tm, against 0.5% too large with Y, La or Lu."], "structure": {"cell": {"a": 4.174, "b": 16.465, "c": 4.065}, "sites": [["Pr", "4c", 0, 0.107, 0.25], ["Ni", "4c", 0, 0.3179, 0.25], ["Si", "4c", 0, 0.4589, 0.25], ["Si", "4c", 0, 0.75, 0.25]], "relaxed_in": "r²SCAN", "before_relaxation": {"source": "a calculated one from the Materials Project", "space_group": "Cmcm", "cell": {"a": 4.181, "b": 16.44, "c": 4.063}, "sites": [["Pr", "4c", 0, 0.1071, 0.25], ["Ni", "4c", 0, 0.3178, 0.25], ["Si", "4c", 0, 0.4588, 0.25], ["Si", "4c", 0, 0.7502, 0.25]]}}, "values": {"formation_energy_eV_per_atom": -0.833, "energy_above_hull_meV_per_atom": 0, "band_gap_eV": 0.0, "states_at_fermi_level_per_eV_per_atom": 0.41, "unenhanced_sommerfeld_coefficient_mJ_per_K2_per_mol_of_atoms": 0.97, "density_g_per_cm3": 6.08, "volume_Å3_per_atom": 17.46, "magnetic_order_without_4f_moments": "none", "dimensions_of_bonding": 3, "is_polar": false, "nearest_neighbours_Å": {"Ni–Si": 2.32, "Pr–Si": 3.11}, "neighbours": {"Pr": "10 Si (6 at 3.11, 2 at 3.15 and 2 at 3.21 Å) and 4 Ni at 3.16 Å", "Ni": "5 Si (3 at 2.32 and 2 at 2.37 Å) and 4 Pr at 3.16 Å", "Si1": "1 Ni at 2.32 Å, 2 Si at 2.44 Å and 6 Pr (4 at 3.11 and 2 at 3.21 Å)", "Si2": "4 Ni (2 at 2.32 and 2 at 2.37 Å), 4 Si at 2.91 Å and 4 Pr (2 at 3.11 and 2 at 3.15 Å)"}, "shortest_distances_of_other_pairs_Å": {"Ni–Ni": 3.67}, "lowest_mixture_of_other_formulas": [{"formula": "Pr2Ni3Si5", "space_group": "Ibam", "share_of_atoms": 0.625, "formation_energy_eV_per_atom": -0.762, "structure_is_by_analogy": true}, {"formula": "Pr2NiSi3", "space_group": "Fmmm", "share_of_atoms": 0.375, "formation_energy_eV_per_atom": -0.863, "structure_is_from": "Alexandria"}], "energy_above_that_mixture_meV_per_atom": -33}, "notes_on_the_results": {"notes": ["The relaxed crystal is itself among the listed phases, one from the Materials Project, and the Materials Project or the COD lists a sample in its space group.", "No lower state came from starting with parallel or opposed spins."]}, "run_times": {"relaxation_and_ground_state": ["The learned potential PET-OMat, first guess at the structure, which DFT may not use (8 atoms): 13 s on 4 vCPUs (Intel Xeon).", "Our DFT code, r²SCAN single point, 8 runs (8 atoms): from 7 s (280 k-points, light settings) to 17 s (280 k-points, spin-polarised, light settings) on 4 vCPUs (AMD EPYC), summing to 1.7 min.", "Our DFT code, r²SCAN single point, 4 runs (16 atoms, spin-polarised, light settings): from 10 s (140 k-points) to 21 s (144 k-points) on 16 vCPUs (AMD EPYC), summing to 55 s.", "Our DFT code, r²SCAN relaxation, 2 runs (8 atoms): 8 s (270 k-points, 5 steps) and 12 s (576 k-points, 3 steps) on 16 vCPUs (AMD EPYC).", "Our DFT code, r²SCAN single point with band energies (8 atoms, 320 k-points, bands at 274 k-points): 7 s on 16 vCPUs (AMD EPYC).", "Together these used 29 vCPU-minutes."]}}